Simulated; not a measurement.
{"formula": "RhSnAs", "space_group": "P2_1/c", "property": "Bader charges", "method": {"name": "r²SCAN, with Bader's analysis of the density", "program": "our DFT code", "known_error": "In our tests on over 100 crystals, our DFT code's and VASP's mean charges of an element differed by 0.01 e in the median, and by about 0.3 e at most, in perchlorates, where our DFT code's match a calculation with all the electrons."}, "notes": ["A Bader charge is not an oxidation state: in a salt it's usually smaller, and in an alloy it also counts how the atoms share the space.", "Our own script averages the atoms' charges, and gives any maximum of the density on a bond between two like atoms of a non-metal or metalloid to those atoms.", "Electrons between the atoms, as in an electride, count as an atom's unless the density has a maximum there.", "The values leave out spin–orbit coupling."], "values": {"mean_charges_e": {"Rh": -0.54, "Sn": 0.64, "As": -0.1}, "mean_basin_volumes_Å3": {"Rh": 18.6, "Sn": 21.3, "As": 20.2}}, "structure": {"cell": {"a": 6.427, "b": 6.282, "c": 6.493, "beta": 113.56}, "sites": [["Rh", "4e", 0.2047, 0.017, 0.1974], ["Sn", "4e", 0.3555, 0.6343, 0.1228], ["As", "4e", 0.153, 0.131, 0.8268]], "relaxed_in": "r²SCAN", "starting_structure": "a calculated one from the Alexandria database"}, "ground_state": {"method": "r²SCAN", "program": "our DFT code", "energy_above_hull_meV_per_atom": 74, "magnetic_order": "none"}, "run_times": {"this_property": ["Our DFT code, r²SCAN single point with Bader charges (12 atoms, 392 k-points): 26 s on 16 vCPUs (Intel Xeon)."]}}